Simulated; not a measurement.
{"formula": "Ge2AsS2", "space_group": "C2/m", "property": "orbital make-up of the electronic states", "method": {"name": "r²SCAN+rVV10, with Löwdin's projections of the states", "program": "our DFT code", "known_error": "In our tests on 61 crystals, our DFT code and VASP agreed within 0.05 eV on a centre and 1 point on a share nine times in ten, but another choice of orbitals often changes a share by 10 to 60% of itself, and typically moves a centre by 0.1 eV, or by 0.3 for an early metal's d and 0.7 for a metal's p."}, "notes": ["Our DFT code projects the states on free atoms' orbitals, made orthogonal by Löwdin's method, and our own script averages over energy, so counts and shares are approximate.", "A shell's centre is the mean energy of the middle 80% of its filled states, over all its element's atoms, and its marks are the means around their 10% and 90% points. Its count includes its share of the bonds, so a formally empty shell has one too.", "Energies are from the Fermi level, and states are counted down to −17 eV. A shell may have gaps between its marks, so its centre is a mean and needn't be a level. Weight in a distant band can pull a mark far out, and the centre too.", "Densities of states are of both spins, and are converged to about 5%, except beside narrow peaks and in dips. Those at the Fermi level are averaged over about 0.1 eV, so beside a steep edge they take in its tail.", "The rest of the states lies in shells that aren't named, such as most elements' outer s, or in no orbital, as between the atoms."], "caution": "The crystal's structure or ground state is in some doubt; see the notes after the results.", "values": {"filled_shells": {"Ge 4s": {"electrons_per_atom": 1.7, "centre_eV": -7.61, "lower_mark_eV": -13.6, "upper_mark_eV": -1.2}, "Ge 4p": {"electrons_per_atom": 2.1, "centre_eV": null, "lower_mark_eV": null, "upper_mark_eV": -1.4}, "As 4s": {"electrons_per_atom": 1.7, "centre_eV": -11.25, "lower_mark_eV": -14.4, "upper_mark_eV": -5.2}, "As 4p": {"electrons_per_atom": 3.2, "centre_eV": -4.03, "lower_mark_eV": null, "upper_mark_eV": -1.7}, "S 3p": {"electrons_per_atom": 4.4, "centre_eV": -3.68, "lower_mark_eV": -7.4, "upper_mark_eV": -1.3}}, "states_at_the_fermi_level_per_eV_per_atom": 0.18, "mean_states_per_eV_per_atom_in_ranges_from_the_fermi_level": {"−1.5 to 0 eV": 0.3, "−0.3 to 0 eV": 0.22, "0 to 0.3 eV": 0.18, "0 to 1.5 eV": 0.19}, "shares_at_the_fermi_level_percent": {"S 3p": 42, "Ge 4s": 22, "Ge 4p": 21, "As 4p": 9, "As 4s": 1, "the rest": 5}, "states_at_the_fermi_level_per_eV_per_atom_of_its_element": {"Ge 4s": 0.098, "Ge 4p": 0.096, "As 4s": 0.006, "As 4p": 0.079, "S 3p": 0.19}}, "structure": {"cell": {"a": 19.172, "b": 3.482, "c": 7.141, "beta": 97.17}, "sites": [["Ge", "4i", 0.1053, 0, 0.3783], ["Ge", "4i", 0.3371, 0, 0.0869], ["As", "4i", 0.2378, 0, 0.3831], ["S", "4i", 0.0969, 0, 0.759], ["S", "4i", 0.4273, 0, 0.8272]], "relaxed_in": "r²SCAN+rVV10", "starting_structure": "a calculated one from the Alexandria database"}, "ground_state": {"method": "r²SCAN+rVV10", "program": "our DFT code", "energy_above_hull_meV_per_atom": 197, "magnetic_order": "none"}, "notes_on_the_results": {"notes": ["Part of Ge 4p lies far down, among the s bands, which pull its lower mark down to −13.4 eV, and can pull its centre too, which comes out at −4.89 eV, so neither is given as a value.", "Part of As 4p lies far down, among the s bands, which pull its lower mark down to −9.6 eV, so that isn't given as a value.", "Within 1.5 eV of the Fermi level the density of states, per eV and atom and averaged over about 0.1 eV, is highest (0.53) at the lower end of that range. Within 1.5 eV of the Fermi level it is lowest (0.058) at +0.95 eV.", "The remaining notes are on the crystal's structure and ground state.", "Started from a learned potential's guess instead, DFT relaxes the crystal into another form, with space group C2/m and 22.35 Å³ per atom, which is 44 meV per atom lower, and which the energy above the hull doesn't count."]}, "run_times": {"this_property": ["Our DFT code, r²SCAN+rVV10 single point with density of states (10 atoms, 500 k-points, 3,610-point k-mesh for the density of states): 68 s on 16 vCPUs (AMD EPYC)."]}}